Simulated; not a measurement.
{"formula": "Sr2AlV11O22", "space_group": "Amm2", "property": "band gap and magnetic moments under pressure", "method": {"name": "r²SCAN+U (U = 1 eV on V), from cells of slightly less and more volume with the shape and atoms relaxed, at 0 K", "program": "dft", "known_error": "In our tests of r²SCAN on nine mostly stiff crystals without moments, the gap's dE/d ln V was on average 1.0 eV from the measured one and its dE/dP 7 meV per GPa, though a soft crystal's error per GPa can be many times that, and those tests say nothing of a magnet's slopes."}, "notes": ["The remaining notes are on the crystal's structure and ground state.", "In our tests on oxides, the gap in r²SCAN with a U missed measured ones by 0.5 eV on average, and was about as often too wide as too narrow.", "r²SCAN+U can choose the wrong magnetic order, or give one to a crystal that really has none."], "caution": "Some of these results are doubtful; see the notes after them.", "structure": {"cell": {"a": 13.135, "b": 5.747, "c": 10.077}, "sites": [["Sr", "2a", 0, 0, -0.0018], ["Sr", "2b", 0.5, 0, 0.3363], ["Al", "2a", 0, 0, 0.3339], ["V", "2b", 0.5, 0, 0.0007], ["V", "4c", 0.0996, 0, 0.6639], ["V", "4c", 0.2486, 0, 0.1676], ["V", "4c", 0.3963, 0, 0.6702], ["V", "8f", 0.2487, 0.2498, 0.4172], ["O", "2a", 0, 0, 0.5076], ["O", "2b", 0.5, 0, 0.8194], ["O", "4c", 0.1621, 0, 0.3382], ["O", "4c", 0.1705, 0, 0.8413], ["O", "4c", 0.3278, 0, 0.4925], ["O", "4c", 0.3345, 0, -0.0042], ["O", "4d", 0, 0.2334, 0.7448], ["O", "4e", 0.5, 0.2206, 0.5936], ["O", "8f", 0.1688, 0.2416, 0.0787], ["O", "8f", 0.3303, 0.2398, 0.2564]], "relaxed_in": "r²SCAN+U (U = 1 eV on V)", "starting_structure": "a calculated one from the Materials Project"}, "values": {"gap_slope_with_pressure_meV_per_GPa": -13.2, "gap_slope_with_log_volume_eV": 2.47, "least_direct_gap_slope_with_log_volume_eV": 2.49, "log_moment_slope_with_log_volume": 0.23, "hydrostatic_bulk_modulus_GPa": 187}, "ground_state": {"method": "r²SCAN+U", "program": "dft", "energy_above_hull_meV_per_atom": 15, "band_gap_eV": 0.35, "magnetic_order": "antiferromagnetic"}, "notes_on_the_results": {"notes": ["With 1% less and more volume (steps of 0.01 in ln V), and the shape and atoms relaxed, in the same magnetic order, the pressure changes by +1.92 and −1.83 GPa, which is a bulk modulus of 187 GPa. Each 1% of volume changes a by 0.47%, b by 0.24% and c by 0.29%.", "The r²SCAN+U gap changes by −25 meV when squeezed and by +25 meV when stretched, so dE/d ln V is 2.47 eV and dE/dP is −13.2 meV per GPa.", "The least direct gap changes by −25 meV when squeezed and by +25 meV when stretched, so its dE/d ln V is 2.49 eV and its dE/dP is −13.3 meV per GPa.", "The integral of the spin density's size, which is 0.54 μB per atom, changes by −0.23% when squeezed and by +0.23% when stretched, so d ln m/d ln V is 0.23.", "Its elastic constants didn't settle whether the structure is mechanically stable, and these results are for it with its symmetry kept.", "The remaining notes are on the crystal's structure and ground state.", "The crystal's structure is within 0.1 Å of space group P-6m2."]}, "run_times": {"this_property": ["r²SCAN+U relaxation in a fixed cell, 9 runs (72 atoms, 60 k-points, spin-polarised): from 4.5 min (1 step) to 21 min (8 steps) on 16 vCPUs, summing to 1.9 h.", "r²SCAN+U single point with band energies, 3 runs (72 atoms, 60 k-points, bands at 42 k-points, spin-polarised): 4.5 to 9.1 min each on 16 vCPUs (Intel Xeon), summing to 19 min.", "Together these used 36 vCPU-hours."]}}